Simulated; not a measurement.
{"formula": "Mg2Sn2AsP3", "space_group": "C2", "property": "piezoelectric response", "method": {"name": "r²SCAN+rVV10, from the Berry phases and stresses of strained cells, the Born charges and the vibrations at Γ, at 0 K, with the response to a field in r²SCAN", "program": "dft", "known_error": "In our tests of r²SCAN on three crystals like wurtzite, d₃₃ was 2 to 20% from the measured one, and a soft crystal's coefficients, or those whose electrons' and atoms' parts largely cancel, can be much further off."}, "notes": ["The coefficients are the independent ones of one domain, in Voigt's notation, with x along a and y in the plane of a and b. e is for a held strain, and d for a free crystal.", "The values leave out spin–orbit coupling.", "The remaining notes are on the crystal's structure and ground state.", "The gap in r²SCAN+rVV10 is typically 20 to 30% too narrow, by our tests."], "caution": "Some of these results are doubtful; see the notes after them.", "structure": {"cell": {"a": 12.981, "b": 5.911, "c": 5.949, "beta": 117.08}, "sites": [["Mg", "4c", 0.129, 0, 0.871], ["Sn", "4c", 0.1257, 0.4899, 0.3791], ["As", "2a", 0, 0.7481, 0], ["P", "2b", 0, 0.2456, 0.5], ["P", "4c", 0.2496, 0.2421, 0.2555]], "relaxed_in": "r²SCAN+rVV10", "starting_structure": "a calculated one from the Open Quantum Materials Database"}, "values": {"largest_longitudinal_e_C_per_m2": 0.15, "largest_longitudinal_d_pC_per_N": 2.1, "largest_shear_d_pC_per_N": 3.8, "size_of_hydrostatic_d_pC_per_N": 0.1, "largest_longitudinal_g_mV_m_per_N": 21.3, "largest_thickness_coupling_k2_percent": 0.2, "largest_shear_thickness_coupling_k2_percent": 0.5, "largest_clamped_film_e31f_C_per_m2": 0.16, "largest_harvesting_figure_GPa": 0.3, "e_C_per_m2": {"e14": 0.07, "e16": -0.12, "e21": -0.09, "e22": -0.02, "e23": 0.13, "e25": 0.07, "e34": 0.09, "e36": 0.07}, "d_pC_per_N": {"d14": 2.1, "d16": -3.1, "d21": -1.1, "d22": -0.7, "d23": 1.8, "d25": 1.5, "d34": 2.3, "d36": 1.8}, "elastic_constants_GPa": {"C11": 99.3, "C12": 50.4, "C13": 36.5, "C22": 84.4, "C23": 49.5, "C33": 101, "C44": 36.3, "C55": 24.6, "C66": 38.8, "C15": -11.8, "C25": 1.1, "C35": 9.4, "C46": 1.5}}, "ground_state": {"method": "r²SCAN+rVV10", "program": "dft", "energy_above_hull_meV_per_atom": 2, "magnetic_order": "none"}, "notes_on_the_results": {"notes": ["The longitudinal e is largest in size along (x, y, z) = (−0.77, 0.59, 0.24), at −0.15 C/m². Of that, +0.64 comes from the electrons with the atoms held, and −0.79 from the atoms' shifts.", "A plate's most nearly longitudinal thickness vibration has a coupling k² of up to 0.2%, with the plate's normal along (x, y, z) = (−0.76, 0.60, 0.24). Along it, the static permittivity with the cell held is 10.9, and the stiffness against stretching is 113 GPa. A shear thickness vibration's k² is up to 0.5%, with the normal along (x, y, z) = (−0.94, 0.00, 0.33). Its motion is along (x, y, z) = (0.00, 1.00, 0.00), with an e of 0.14 C/m² in size and a stiffness at zero field of 37.6 GPa. The static permittivity along that normal is 11.0.", "In a film that its substrate holds in the plane, the transverse coefficient e₃₁,f, which is the charge on its faces for a stretch in the plane, is up to 0.16 C/m² in size, with the film's normal along b. With that normal, e₃₁,f is +0.16 C/m² for a stretch along (x, y, z) = (0.27, 0.00, 0.96), against −0.10 for one across that. Of the +0.16, −0.53 comes from the electrons with the atoms held, and +0.69 from the atoms' shifts. The harvesting figure e₃₁,f²/ε is up to 0.3 GPa, with the normal along b, where the film's relative permittivity is 10.7.", "In size, the largest longitudinal d is 2.1 pC/N, along (x, y, z) = (−0.75, 0.62, 0.22). The largest voltage coefficient g of a plate with electrodes on its faces, which is d over the free crystal's permittivity, both along its normal, is 21.3 mV m/N, along (x, y, z) = (−0.75, 0.62, 0.23). The largest shear coefficient of any cut is 3.8 pC/N in size, with the field along (x, y, z) = (−0.95, 0.00, 0.31), and the shear in a plane that contains the field. The hydrostatic coefficient, which is the polarisation that an equal pressure on all sides gives, is 0.1 pC/N in size. For a field along the polar axis, in whichever sense gives the larger result, the least of the three principal strain coefficients is −1.2 pC/N.", "The electrons' and the atoms' parts largely cancel, so e and the figures that follow from it are rough."]}, "run_times": {"this_property": ["r²SCAN+rVV10 finite-difference Γ-point phonons with their ground state (8 atoms, 75 k-points): 66 s on 16 vCPUs (AMD EPYC).", "r²SCAN DFPT permittivity and Born charges with their ground state (8 atoms, 75 k-points, 7×7×7 k-mesh for the density and further k-points of its own for the field's response): 63 s on 16 vCPUs (AMD EPYC).", "r²SCAN+rVV10 single point with Berry-phase polarisation, 5 runs (8 atoms, 6×6×6 k-mesh): 53 to 71 s each on 4 vCPUs (AMD EPYC), summing to 5.6 min.", "r²SCAN+rVV10 single point with Berry-phase polarisation, 4 runs (8 atoms, 6×6×6 k-mesh): 28 to 37 s each on 16 vCPUs (AMD EPYC), summing to 2.1 min.", "Together these used 90 vCPU-minutes."]}}